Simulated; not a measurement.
{"series": "Knocking Si, kicked without its ligands, off Si₀.₅Ge₀.₅(100)-(2×1), with one H on each dimer atom, along the normal, after a modification (added HCl)", "what_changes": "the coverage, and with it the site", "about": "These values are gathered from the members' own records, and the series may have further members that aren't given here. A pair of members is compared in the methods that have both. The methods disagree on it if two put it in opposite orders, each by more than any stated margin, and it's otherwise too close to tell if one is within that margin. Signs are counted likewise. A percentage is null where the mean size is within the margin. Agreement between methods doesn't show that they're right.", "quantities": [{"quantity": "the frozen removal energy, in eV", "methods_and_checks": ["In VASP, on few k-points. The energy to take the kicked atoms far away with every atom frozen, theirs and the slab's, as single points on the r²SCAN structure. The slab and the free atoms are each neutral, and each the lowest that a few starting spins led to. The other methods start from r²SCAN's electronic states, and only rVV10 has long-range dispersion. Nothing relaxes, so it's more than a desorption energy. It can't be measured."], "members": [{"member": "4 in the cell, or 3.3 per nm²: Si from atom 62, with 4 bonds to Cl and Ge", "r²SCAN": 12.32, "r²SCAN+rVV10": 12.45, "PBEsol": 12.39, "RPBE": 11.12, "HSE06": 12.56}, {"member": "6 in the cell, or 4.9 per nm²: Si from atom 68, with 4 bonds to Cl and Ge", "r²SCAN": 12.39, "r²SCAN+rVV10": 12.52, "PBEsol": 12.45, "RPBE": 11.18, "HSE06": 12.65}], "agreement": {"margin": 0.1, "all methods": {"on_each_member's_sign": {"agree": 2, "disagree": 0}, "on_each_pair's_order": {"agree": 0, "disagree": 0, "too_close_to_tell": 1}}, "r²SCAN+rVV10 against r²SCAN": {"on_each_member's_sign": {"agree": 2, "disagree": 0}, "on_each_pair's_order": {"agree": 0, "disagree": 0, "too_close_to_tell": 1}, "mean_difference": 0.13, "mean_absolute_difference_as_percent_of_the_mean_size": 1.1, "mean_absolute_difference_in_changes_between_members_as_percent_of_their_mean_size": null}, "PBEsol against r²SCAN": {"on_each_member's_sign": {"agree": 2, "disagree": 0}, "on_each_pair's_order": {"agree": 0, "disagree": 0, "too_close_to_tell": 1}, "mean_difference": 0.065, "mean_absolute_difference_as_percent_of_the_mean_size": 0.5, "mean_absolute_difference_in_changes_between_members_as_percent_of_their_mean_size": null}, "RPBE against r²SCAN": {"on_each_member's_sign": {"agree": 2, "disagree": 0}, "on_each_pair's_order": {"agree": 0, "disagree": 0, "too_close_to_tell": 1}, "mean_difference": -1.21, "mean_absolute_difference_as_percent_of_the_mean_size": 9.8, "mean_absolute_difference_in_changes_between_members_as_percent_of_their_mean_size": null}, "HSE06 against r²SCAN": {"on_each_member's_sign": {"agree": 2, "disagree": 0}, "on_each_pair's_order": {"agree": 0, "disagree": 0, "too_close_to_tell": 1}, "mean_difference": 0.25, "mean_absolute_difference_as_percent_of_the_mean_size": 2.0, "mean_absolute_difference_in_changes_between_members_as_percent_of_their_mean_size": null}}}]}